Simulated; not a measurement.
{"formula": "NaSr3TaO6", "space_group": "R-3c", "property": "large polarons", "method": {"name": "r²SCAN, by Fröhlich's model and Feynman's solution of it, from the band masses, the Born charges and the vibrations at Γ", "program": "dft", "known_error": "In our tests on six simple semiconductors and halides, the electrons' coupling lay within 20% of the value that follows from measurements in five (listed by Devreese, arXiv:cond-mat/0004497) and was half of it in CuCl (whose measured phonon we took from memory), and holes, edges of d or f bands and compounds of Pb, Bi or Po weren't tested."}, "notes": ["Spin–orbit coupling is left out. Where an edge is made of the levels of Ta, other than s levels, it can change that carrier's mass severalfold, and the other values change with the mass.", "Masses are in electron masses, at the polar phonons' energy from each band edge, and α is the Fröhlich coupling. The model leaves out short-range forces, which can trap a carrier whatever its α.", "Here k is in the reciprocal vectors of the cell that is given.", "The remaining notes are on the crystal's structure and ground state.", "In a wide-gap oxide of Ti, V, Nb, Ta, Mo or W, the gap in r²SCAN is typically 0 to 15% below the measured edge of absorption, by our tests."], "values": {"electron_frohlich_coupling": 3.39, "electron_polaron_binding_meV": 232, "electron_polaron_mass_m_e": 2.5, "hole_frohlich_coupling": null, "hole_polaron_binding_meV": null, "hole_polaron_mass_m_e": null, "mean_longitudinal_polar_phonon_meV": 65}, "structure": {"cell": {"a": 9.789, "c": 11.582}, "sites": [["Na", "6a", 0, 0, 0.25], ["Sr", "18e", 0.3509, 0, 0.25], ["Ta", "6b", 0, 0, 0], ["O", "36f", 0.0257, 0.1789, 0.4006]], "relaxed_in": "r²SCAN", "starting_structure": "a calculated one from the Materials Project"}, "ground_state": {"method": "r²SCAN", "program": "dft", "energy_above_hull_meV_per_atom": 0, "magnetic_order": "none"}, "notes_on_the_results": {"notes": ["ε∞ is 3.63 and ε₀ is 16.4, and 1/ε∞ − 1/ε₀, as a mean over directions, is 0.213. The longitudinal polar modes that screen most lie between 45 and 80 meV.", "Electrons, at the zone-boundary point k = (0.5, 0.5, 0): the conductivity mass is 1.1, and α uses ⟨√m⟩² = 1.2. Summed over the polar modes, α is 3.39, and with a mean phonon of 65 meV the length √(ħ/2mω) is 7.1 Å. The polaron is bound by 232 meV, and its mass is 2.5. Another valley at Γ, 0.11 eV further from the gap, is left out.", "Holes, at the zone-boundary point k = (0.5, 0.5, 0): the conductivity mass is 3.2, and α uses ⟨√m⟩² = 3.7. Summed over the polar modes, α is 6.04, and with a mean phonon of 65 meV the length √(ħ/2mω) is 4.0 Å. The polaron is bound by 440 meV, and its mass is 32. By direction and band, the masses run from about 2.1 to 8.6 or more, so one mass stands for them only roughly. The polaron's binding and mass are unsure, since so strongly coupled a carrier may well trap itself and hop, which a large polaron's model doesn't describe. None of these numbers for the holes counts as a value, since in r²SCAN another valley at a point near k = (0, 0, 1.28), or a flat stretch of the band, lies within 0.05 eV of their edge, and the model leaves that out."]}, "run_times": {"this_property": ["r²SCAN DFPT Γ-point phonons, permittivity and Born charges with their ground state (22 atoms, 32 k-points, further k-points of its own for the field's response): 47 s on 16 vCPUs (Intel Xeon).", "r²SCAN single point with band energies (22 atoms, 32 k-points, bands at 105 k-points): 30 s on 16 vCPUs (Intel Xeon).", "r²SCAN single point with band energies, 4 runs (22 atoms, 32 k-points): from 11 s (bands at 3 k-points) to 14 s (bands at 6 k-points) on 4 vCPUs (Intel Xeon), summing to 49 s.", "Together these used 24 vCPU-minutes."]}}